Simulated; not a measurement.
{"property": "XPS core-level shifts at a defect", "host": "α-Al₂O₃", "formula": "Al2O3", "space_group": "R-3c", "defect": "Cl on a site of O next to Si on a site of Al", "symbol": "Cl_O–Si_Al(0)", "charge": 0, "series": ["Core-level shifts of Cl in α-Al₂O₃", "Core-level shifts of Si in α-Al₂O₃", "Core-level shifts of the host's atoms around a guest on a site of O next to Si on a site of Al in α-Al₂O₃"], "method": "Every value is calculated by DFT, and not measured, in the plane-wave PAW program VASP 6.6.1. The cell has 190 sites, on a lattice from r²SCAN in our DFT code, with one mean-value k-point, a cutoff of 410 eV and the PAW files Al_GW, Cl_GW, O and Si_GW. The start is the lowest state of this charge in an earlier search of many sites, shapes and spins, in r²SCAN and HSE06. Its relaxation is in the meta-GGA r²SCAN, as a closed shell. That state's bonds, charges and core levels are used to choose at most three atoms, within 5.5 Å of the defect. On that structure, r²SCAN, the screened hybrid HSE06 and the GGA PBEsol give each one's binding energy as the difference of two total energies (ΔSCF), without and with a whole core hole. Its electron leaves the cell, the valence electrons relax, and the atoms and the other core electrons are held. The hole has no spin, and there is no spin–orbit coupling. Such an energy holds a constant of the PAW file, so only its shift is given, from a reference in the same supercell. Our own code aligns each cell with the perfect one by its far atoms' core levels, and takes out the potential of a charged defect's images, as Kumagai and Oba's point charges (Phys. Rev. B 89, 195205) in the crystal's calculated static permittivity. Bader charges are from critic2, with the smooth valence density summed in the whole density's basins, so they can differ from all-electron ones. The warm-ups start from neutral atoms' density, which in a charged cell draws a harmless warning from VASP's mixer (BRMIX).", "definitions": "A positive shift is to a higher binding energy. It's that between two peaks of one sample, with one Fermi level, in the limit of few defects. A defect that moves the Fermi level also moves all the peaks together, which isn't counted. A charged defect's own potential is counted, with no screening by free carriers or by a nearby defect of the other sign. The initial-state part is from the Kohn–Sham core level in the ground state, and the screening part is the rest, which is negative where the electrons screen the hole better than at the reference. The final state is the one that an SCF with a closed shell reached, and there are no satellites, widths or intensities. Few atoms lie beside a dilute defect, so a shift doesn't show that its peak could be seen. A small v is a vacancy.", "lab_check": "This method missed its lab check, whose mark was a mean miss of 25%. On 36 shifts of a host's atom with one or two known bonds changed, r²SCAN's mean miss was 0.63 eV, or 56% of the measured shifts' mean size (59% in HSE06 and 52% in PBEsol). Of the 34 that were measured at 0.3 eV or more, it gave 33 the right sign and 1 almost no shift, but it gave the smaller shift of Si–H in silicon the wrong sign. All are lines of O, C, Si, Ge or As, so no metal's line was checked, and none was measured at a lone defect in a bulk crystal. They are of the same bond at a surface, at an interface or in a film, where its strain, screening and charge differ. Our shift was too large in 13 of the 14 where our defect was charged (mostly O–H), and too small in 15 of the 22 where it was neutral. On 6 shifts between two forms of a guest, mostly in heavily doped or implanted samples, r²SCAN's mean miss was 2.55 eV (89%), with every sign right. Most of that miss is from two shifts in SiO₂ between forms of opposite charge, which it made about 2.5 times too large.", "known_error": "In our tests in r²SCAN, a cell about twice as large moved 35 shifts at 16 charged defects by a mean 0.02 eV (1.5% of their mean size) and at most 0.08, and 12 shifts at 6 neutral ones by a mean 0.04 eV (6%) and at most 0.15, at a deep defect in silicon. A cutoff of 600 eV with harder PAW files for the light elements moved 20 shifts by a mean 0.01 eV (0.7%). Like atoms' core levels in the perfect cells differ by up to 0.04 eV, and mostly by under 0.01, so a shift of under 0.1 eV means little. Searching 61 defects again, with three times the random moves, found a lower state at 7 of their 183 stable charges (4%).", "notes": ["In our tests on a few gas molecules, the frozen core of this PAW file for Si made Si 2p shifts about 10% larger than all-electron ΔSCF's in PySCF with bonds to F or Cl, and about 20% with bonds to O.", "In our tests on a few gas molecules, the frozen core of this PAW file for Al put two Al 2p shifts a mean 0.15 eV (12%) off all-electron ΔSCF's in PySCF."], "lines": [{"line": "Cl 2p", "atom": "Cl1", "which": "the defect's own Cl", "neighbours_in_r²SCAN": "3 Al at 2.12 to 2.21 Å and 5 O at 2.64 to 2.70 Å", "Bader_charge_in_r²SCAN_e": -0.87, "against": "the line of Cl_O(+1) in the same crystal", "shift_eV": {"r²SCAN": -1.2, "HSE06": -1.2, "PBEsol": -1.15}, "agreement_between_methods": "The three methods agree on the sign. They span 0.05 eV, or 4% of their mean size.", "parts_in_r²SCAN_eV": {"initial_state": -1.23, "screening": 0.03}, "alignment_and_images_included_in_r²SCAN_eV": -0.32, "reference_sites_in_r²SCAN": [{"neighbours": "4 Al at 2.13 to 2.26 Å and 8 O at 2.66 to 2.76 Å", "Bader_charge_e": -0.91}]}, {"line": "Si 2p", "atom": "Si2", "which": "the defect's own Si", "neighbours_in_r²SCAN": "3 O at 1.71 to 1.74 Å", "Bader_charge_in_r²SCAN_e": 1.75, "against": "the line of Si_Al(+1) in the same crystal", "shift_eV": {"r²SCAN": -3.14, "HSE06": -3.05, "PBEsol": -2.85}, "agreement_between_methods": "The three methods agree on the sign. They span 0.29 eV, or 10% of their mean size.", "parts_in_r²SCAN_eV": {"initial_state": -3.06, "screening": -0.08}, "alignment_and_images_included_in_r²SCAN_eV": -0.25, "reference_sites_in_r²SCAN": [{"neighbours": "6 O at 1.76 to 1.87 Å", "Bader_charge_e": 3.21}]}, {"line": "Al 2p", "atom": "Al6", "which": "the Al whose bonds the defect changes most, or one of several such, which is on or near a site of its own, 2.1 Å from the nearest part of the defect", "neighbours_in_r²SCAN": "5 O at 1.80 to 2.08 Å and 1 Cl at 2.12 Å", "Bader_charge_in_r²SCAN_e": 2.49, "against": "the line of Al in the perfect crystal", "shift_eV": {"r²SCAN": 0.15, "HSE06": 0.15, "PBEsol": 0.11}, "agreement_between_methods": "The three methods agree on the sign. They span 0.04 eV, or 29% of their mean size.", "parts_in_r²SCAN_eV": {"initial_state": 0.3, "screening": -0.15}, "alignment_and_images_included_in_r²SCAN_eV": 0.1, "reference_sites_in_r²SCAN": [{"neighbours": "6 O at 1.86 to 1.97 Å", "Bader_charge_e": 2.51}]}], "structure_in_r²SCAN": {"shape": "One Cl lies on a 4-fold site of O, with 3 Al at 2.12 to 2.21 Å and 5 O at 2.64 to 2.70 Å. One Si lies between the sites, with 3 O at 1.71 to 1.74 Å. A 6-fold site of Al is empty, 1.90 Å from the Cl and 1.42 Å from the Si. Those two atoms are 3.00 Å apart.", "largest_force_eV_per_Å": 0.02, "triplet_above_the_closed_shell_at_this_structure_and_k_point_eV": 3.99, "nearest_and_most_shifted_atoms": {"columns": "atom, x, y and z (Å from the defect's middle), Bader charge (e), and initial-state shift (eV; Al 2p, Cl 2p, O 1s and Si 2p) from its own site in the perfect crystal, or for one of the defect's own atoms from its reference", "rows": ["Cl1 -0.454 -0.867 -1.272 -0.87 -1.23", "Si2 0.217 0.436 1.348 +1.75 -3.06", "O3 0.977 1.865 0.785 -1.69 +0.88", "O4 1.131 -0.939 0.840 -1.69 +0.89", "O5 -1.451 0.350 0.870 -1.68 +0.85", "Al6 -2.392 -0.982 -0.425 +2.49 +0.30", "Al7 0.331 -2.506 -2.390 +2.49 +0.09", "O8 -0.498 1.789 -1.569 -1.64 -1.15", "O9 1.812 0.445 -1.575 -1.64 -1.10", "Al10 0.339 0.582 -2.745 +2.50 -0.29", "Al11 0.240 0.440 3.672 +2.46 -0.18", "O12 -0.807 2.038 3.031 -1.68 -0.40", "O13 2.136 0.523 3.013 -1.68 -0.38", "O14 -0.634 -1.266 3.040 -1.68 -0.29", "O15 -1.492 -2.225 0.818 -1.67 +0.17", "Al16 0.216 3.085 -0.605 +2.51 -0.14", "Al17 2.680 1.829 -2.270 +2.50 -0.38", "O18 -3.674 -0.919 0.839 -1.68 +0.47"]}, "references": {"Cl_O(+1)": "One Cl lies on a 4-fold site of O, with 4 Al at 2.13 to 2.26 Å and 8 O at 2.66 to 2.76 Å.", "Si_Al(+1)": "One Si lies on a 6-fold site of Al, with 6 O at 1.76 to 1.87 Å."}, "primitive_cell_Å": ["-4.7596 0.0000 0.0000", "2.3798 -4.1219 0.0000", "-2.3798 1.3740 4.3321"], "supercell_matrix": [[-2, -3, -1], [0, 2, -1], [3, 0, -1]], "nearest_image_Å": 12.7}, "run_times": ["r²SCAN relaxation in VASP, with core levels and a triplet's single point, 3 runs (190 atoms): 410 to 1,154 s each on 16 vCPUs (AMD EPYC).", "r²SCAN relaxation of the perfect cell in VASP, with core levels and Bader charges (190 atoms): 284 s on 16 vCPUs (AMD EPYC).", "r²SCAN single point in VASP, and its Bader charges in critic2, 4 runs (190 atoms): 205 to 329 s each on 16 vCPUs (AMD EPYC, Intel Xeon).", "r²SCAN single points without a core hole and with each, in VASP, from a semilocal warm-up, 5 runs (190 atoms): 301 to 878 s each on 16 vCPUs (AMD EPYC).", "HSE06 single point without a core hole, in VASP, from a semilocal warm-up, 4 runs (190 atoms): 737 to 1,386 s each on 16 vCPUs (AMD EPYC, Intel Xeon).", "HSE06 single point with a core hole, in VASP, from a semilocal warm-up, 7 runs (190 atoms): 807 to 1,133 s each on 16 vCPUs (AMD EPYC, Intel Xeon).", "PBEsol single points without a core hole and with each, in VASP, from a semilocal warm-up, 5 runs (190 atoms): 177 to 312 s each on 16 vCPUs (AMD EPYC).", "PBEsol single point without a core hole, in VASP, from a semilocal warm-up (190 atoms): 63 s on 16 vCPUs (Intel Xeon)."]}